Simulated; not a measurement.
{"formula": "SrV2O6", "space_group": "C222", "property": "Seebeck coefficient against doping and temperature", "of": {"carriers": "electrons"}, "method": {"name": "Boltzmann equation at a constant relaxation time, on HSE06's bands with spin–orbit coupling, as our own script fitted them to its levels and r²SCAN's", "program": "The DFT code and BoltzTraP2 26.3.1", "known_error": "In our only tests with gaps over 1 eV in r²SCAN, on three oxides and TiCoSb, whose gaps reach 2.2 eV, it fell short of all 14 measured coefficients, typically by a third."}, "notes": ["BoltzTraP2 interpolated the bands from 90 k-points that symmetry leaves distinct, and misses further points near the edges by about 2 meV.", "Each mass is that of one parabolic band with as many electrons and the same conductivity or Seebeck coefficient.", "The values without an axis are for grains of all orientations side by side.", "While one sign of carrier conducts, the coefficient depends on how the relaxation time changes with energy, and not on its length. The second set of values has scattering in proportion to the density of states, which in doped crystals missed measurements by more, nearly always falling short, and sometimes had the wrong sign.", "Doping only moves the Fermi level in the static crystal's bands, which is crude at 10²¹ per cm³. Phonon drag and polarons are left out, and whether the crystal can be so doped or so heated isn't calculated.", "The remaining notes are on the crystal's structure and ground state.", "In our tests on thirteen oxides of pentavalent V, the gap in r²SCAN was from 13% narrower than the measured one to 30% wider, and more often wider."], "caution": "Some of these results are doubtful; see the notes after them.", "structure": {"cell": {"a": 8.253, "b": 12.369, "c": 7.64}, "sites": [["Sr", "2a", 0, 0, 0], ["Sr", "4h", 0, 0.1708, 0.5], ["V", "4k", 0.25, 0.25, 0.9222], ["V", "8l", 0.184, 0.4298, 0.2598], ["O", "4j", 0, 0.5, 0.239], ["O", "8l", 0.0865, 0.2373, 0.8015], ["O", "8l", 0.1604, 0.0105, 0.7002], ["O", "8l", 0.1786, 0.3425, 0.4202], ["O", "8l", 0.2435, 0.3702, 0.0547]], "relaxed_in": "r²SCAN", "starting_structure": "a guess, made by putting other elements into another crystal's structure, and relaxing or resizing it with learned potentials"}, "values": {"net_doping_per_cm3": [1e+18, 1e+19, 1e+20, 1e+21], "seebeck_coefficient_microvolt_per_K": {"300 K": [-672, -474, -282, -120], "600 K": [-759, -561, -364, -172], "900 K": [-789, -590, -392, -193]}, "seebeck_coefficient_with_scattering_by_density_of_states_microvolt_per_K": {"300 K": [-595, -398, -209, -87], "600 K": [-717, -519, -324, -154], "900 K": [-769, -570, -373, -184]}, "seebeck_coefficient_by_axis_microvolt_per_K": {"a": {"300 K": [-670, -472, -280, -117], "600 K": [-758, -560, -362, -171], "900 K": [-790, -592, -393, -195]}, "b": {"300 K": [-681, -483, -292, -131], "600 K": [-769, -571, -374, -180], "900 K": [-795, -597, -398, -198]}, "c": {"300 K": [-635, -437, -241, -50], "600 K": [-688, -490, -291, -86], "900 K": [-713, -515, -316, -109]}}, "conductivity_over_relaxation_time_1e18_per_ohm_m_s": {"300 K": [0.0076, 0.076, 0.75, 6.4], "600 K": [0.0063, 0.063, 0.62, 5.8], "900 K": [0.0055, 0.055, 0.54, 5.2]}, "conductivity_over_relaxation_time_by_axis_1e18_per_ohm_m_s": {"a": {"300 K": [0.0066, 0.065, 0.64, 5.4], "600 K": [0.0053, 0.053, 0.52, 4.8], "900 K": [0.0046, 0.046, 0.46, 4.3]}, "b": {"300 K": [0.013, 0.13, 1.3, 12], "600 K": [0.012, 0.12, 1.2, 11], "900 K": [0.011, 0.11, 1.1, 10]}, "c": {"300 K": [0.0031, 0.031, 0.29, 1.7], "600 K": [0.0016, 0.016, 0.15, 1.1], "900 K": [0.00099, 0.0099, 0.096, 0.71]}}, "fermi_level_above_the_conduction_band_bottom_eV": {"300 K": [-0.13, -0.08, -0.01, 0.07], "600 K": [-0.33, -0.21, -0.09, 0.05], "900 K": [-0.55, -0.37, -0.19, 0.01]}, "conductivity_mass_in_electron_masses": {"300 K": [3.7, 3.7, 3.8, 4.4], "600 K": [4.5, 4.5, 4.5, 4.9], "900 K": [5.1, 5.1, 5.2, 5.5]}, "seebeck_mass_in_electron_masses": {"300 K": [4.0, 4.0, 4.1, 4.5], "600 K": [3.9, 3.9, 3.9, 3.7], "900 K": [3.3, 3.3, 3.3, 3.0]}, "highest_power_factor_over_relaxation_time_1e10_W_per_m_K2_s": {"300 K": 9.3, "600 K": 17, "900 K": 19}, "doping_at_that_power_factor_per_cm3": {"300 K": 7e+20, "600 K": 1e+21, "900 K": 1e+21}, "seebeck_coefficient_at_that_power_factor_microvolt_per_K": {"300 K": -141, "600 K": -175, "900 K": -193}, "gap_of_these_bands_eV": 4.36}, "ground_state": {"method": "r²SCAN", "program": "dft", "energy_above_hull_meV_per_atom": 1, "magnetic_order": "none"}, "notes_on_the_results": {"notes": ["The bands are r²SCAN's, corrected by a fit to HSE06's own levels at 38 k-points. Near the edges the fit misses a point that is left out of it by about 5 meV, on average.", "The bands have a gap of 4.36 eV, against a gap of 3.19 eV in r²SCAN with spin–orbit coupling.", "Within 0.3 eV of their bottom, the conduction bands have minima at the zone-boundary point k = (0, 1, 0.5) (one valley) and at the zone-boundary point k = (0, 1, 0) (one valley, 0.14 eV higher). Here k is in the reciprocal axes of the conventional cell. Valleys with a barrier of under 15 meV between them count as one.", "The highest power factor is sought among the dopings of 10¹⁷ to 10²¹ per cm³ that give the coefficient the carriers' own sign, and leave the Fermi level within 0.5 eV of the gap. At 900 K it is still rising at one of those limits."]}, "run_times": {"this_property": ["r²SCAN+SOC single point with band energies, 4 runs (27 atoms, 3×3×3 k-mesh): from 18 s (bands at 8 k-points) to 4.2 min (bands at 63 k-points) on 16 vCPUs, summing to 6.5 min.", "Gaussian-process model of a hybrid's correction to the bands, 3 runs: 1 to 2 s each on 4 vCPUs (AMD EPYC), summing to 5 s.", "HSE06+SOC single point with band energies, 5 runs (27 atoms, 3×3×3 k-mesh, bands at 6 k-points, light settings): 9.4 to 11 min each on 16 vCPUs (Intel Xeon), summing to 50 min.", "BoltzTraP2, band interpolation and Boltzmann transport (27 atoms, 52 bands, 90 irreducible k-points): 7 s on 4 vCPUs (AMD EPYC).", "BoltzTraP2, band interpolation and search for valleys (27 atoms, 52 bands, 90 irreducible k-points): 2 s on 4 vCPUs (AMD EPYC).", "Together these used 15 vCPU-hours."]}}